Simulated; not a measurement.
{"formula": "Ce2O2Te", "space_group": "I4/mmm", "property": "surface energy and band edges", "of": {"face": "(1 0 3)", "termination": "O, with Ce at 0.64 Å beneath it as cut"}, "method": {"name": "r²SCAN on a slab", "program": "dft", "known_error": "Magnets with a gap are untested, and on ten faces of other crystals ionisation energies were on average 0.8 eV too low in r²SCAN and 0.4 eV off in HSE06, and up to 1.7 and 1.1 too low."}, "notes": ["The slab was started in the crystal's magnetic order, and no other was tried at the face.", "Its f electrons can settle in other orbitals than the crystal's, which isn't checked directly. In our tests that moved a metal's surface energy by about 0.1 J/m², and made an oxide's far too high.", "The moments are sizes, for each element's outermost atoms, however deep those lie. Each is within a sphere whose radius is about 0.4 of its atom's shortest bond, so a change in that bond at the face changes the value by that alone.", "The cut breaks 10.9 Ce–Te (3.51 Å) and 5.5 Ce–O (2.38 Å) bonds per nm², for the two new faces together.", "The slab's atoms weren't shaken in DFT, so any distortion that orders the orbitals at the face may have been missed. In our tests with a U on six faces whose ions have a choice of orbitals, shaking lowered two surface energies, by 12 and 23%.", "The slab is bare and stoichiometric. A learned potential (PET-OMat) chose its cut and starting positions, from which r²SCAN relaxed it, with its middle held. A reconstruction may have been missed.", "The values leave out spin–orbit coupling.", "The remaining notes are on the crystal's structure and ground state.", "r²SCAN leaves the 4f electron of trivalent Ce at the Fermi level, which can make an insulator a metal. A partly filled 4f shell has several states in r²SCAN, and a calculation can end in one that is up to 0.1 eV per atom above the lowest.", "Beside the open 4f shell of trivalent Ce, Eu or Yb, the gap in r²SCAN usually opens at the 4f levels, and was 4 to 8 times too narrow in our tests on five oxides.", "r²SCAN can choose the wrong magnetic order, or give one to a crystal that really has none."], "caution": "Some of these results are doubtful; see the notes after them.", "values": {"surface_energy_J_per_m2": 0.68, "ionisation_energy_eV": 2.86, "electron_affinity_eV": 2.58, "gap_at_face_eV": 0.28, "tensile_surface_stress_averaged_over_directions_N_per_m": 1.4, "outer_atoms_move_out_from_slab_middle_A": {"O": -0.08}, "moment_within_spheres_of_topmost_atoms_μB": {"Ce": 0.91}, "their_moment_within_spheres_in_the_crystal_μB": {"Ce": 0.92}}, "structure": {"cell": {"a": 4.079, "c": 12.968}, "sites": [["Ce", "4e", 0, 0, 0.3414], ["O", "4d", 0, 0.5, 0.25], ["Te", "2a", 0, 0, 0]], "relaxed_in": "r²SCAN", "starting_structure": "a measured one from the Crystallography Open Database", "slab": {"atoms": 30, "thickness_A": 17.7, "surface_cell": {"a": 4.08, "b": 9.19, "gamma": 102.8}}}, "ground_state": {"method": "r²SCAN", "program": "dft", "energy_above_hull_meV_per_atom": 0, "magnetic_order": "ferromagnetic", "kind_of_order_is_decided_in_this_method": false}, "notes_on_the_results": {"notes": ["Those differ slightly, which adds to the error of any difference between the runs, and can by itself fail a check.", "A calculation of the band edges in HSE06 failed.", "The remaining notes are on the crystal's structure and ground state.", "A distortion to a lower symmetry strains the crystal by up to 0.6% and shifts atoms by up to 0.03 Å, which is averaged out in the structure that is given."]}, "run_times": {"this_property": ["The learned potential PET-OMat, first guess at the structure, which DFT may not use (10 atoms): 8 s on 4 vCPUs (AMD EPYC).", "The learned potential PET-OMat, screening and relaxations of candidate slabs, 3 runs (at most 96 atoms): from 30 s (1 face) to 2.5 min (12 faces) on 16 vCPUs, summing to 3.6 min.", "r²SCAN relaxation in a fixed cell, 5 runs (spin-polarised, cell with vacuum): from 2.1 min (20 atoms, 18 k-points, 6 steps) to 26 min (60 atoms, 12 k-points, 14 steps) on 16 vCPUs (AMD EPYC), summing to 42 min.", "r²SCAN single point, 13 runs (spin-polarised): from 31 s (10 atoms, 140 k-points) to 6.2 min (60 atoms, 16 k-points, cell with vacuum) on 16 vCPUs, summing to 29 min.", "r²SCAN single point with band energies, 4 runs (spin-polarised, cell with vacuum): from 4.1 min (30 atoms, 28 k-points, bands at 32 k-points) to 11 min (60 atoms, 16 k-points, bands at 20 k-points) on 16 vCPUs, summing to 29 min.", "HSE06 single point with band energies (5 atoms, 64 k-points, bands at 2 k-points, spin-polarised): 5.3 min on 16 vCPUs (AMD EPYC).", "r²SCAN single point with band energies, 2 runs (5 atoms, bands at 1 k-point, spin-polarised): 36 s (64 k-points) and 86 s (243 k-points) on 4 vCPUs (AMD EPYC).", "HSE06 single point, with its SCF unconverged, 8 runs (spin-polarised, cell with vacuum): from 4.7 min (20 atoms, 16 k-points) to 30 min (40 atoms, 6 k-points) on 16 vCPUs, summing to 2.3 h.", "r²SCAN relaxation in a fixed cell, with its SCF unconverged, 2 runs (spin-polarised, cell with vacuum): 7.2 min (40 atoms, 9 k-points) and 11 min (30 atoms, 36 k-points) on 16 vCPUs (AMD EPYC).", "r²SCAN relaxation in a fixed cell, 2 runs (spin-polarised, cell with vacuum): 24 min (30 atoms, 36 k-points, 4 steps) and 26 min (40 atoms, 9 k-points, 6 steps) on 32 vCPUs (AMD EPYC).", "r²SCAN relaxation in a fixed cell (20 atoms, 36 k-points, spin-polarised, cell with vacuum, 5 steps): 9.5 min on 16 vCPUs (AMD EPYC).", "r²SCAN single point, with its SCF unconverged (40 atoms, 16 k-points, spin-polarised, cell with vacuum): 14 min on 16 vCPUs (Intel Xeon).", "r²SCAN single point (40 atoms, 16 k-points, spin-polarised, cell with vacuum): 30 min on 32 vCPUs (AMD EPYC).", "r²SCAN single point, 2 runs (spin-polarised, cell with vacuum): 4.2 min (20 atoms, 16 k-points) and 18 min (40 atoms, 4 k-points) on 16 vCPUs.", "Together these used 125 vCPU-hours.", "These runs were for 4 cuts of its faces together."]}}